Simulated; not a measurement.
{"formula": "AlH3", "space_group": "R-3c", "property": "relaxed structure and ground state", "method": {"name": "LDA", "program": "dft", "in_general": "The crystal is relaxed with density functional theory in a plane-wave PAW code, using LDA, the local density approximation, with spin. DFT starts from a learned potential's guess (PET-MAD or PET-OMat) where that lies near the starting structure, and from the starting structure too where the guess goes far. A few collinear magnetic orders are tried wherever a moment survives, and the relaxation keeps the starting symmetry unless such an order lowers it. All this is at 0 K, for perfectly ordered crystals, without zero-point energy, spin–orbit coupling, a Hubbard U or long-range dispersion forces.", "caveats": ["Its PAW files were made for PBE, and in tests two programs' LDA formation energies typically differed by 0.01 eV per atom, and by 0.02 in oxides."]}, "structure": {"cell": {"a": 4.295, "c": 11.687}, "sites": [["Al", "6b", 0, 0, 0], ["H", "18e", 0.343, 0, 0.25]], "relaxed_in": "LDA", "starting_structure": "a calculated one from the Materials Project", "before_relaxation": {"space_group": "R-3c", "cell": {"a": 4.407, "c": 11.711}, "sites": [["Al", "6b", 0, 0, 0], ["H", "18e", 0.3674, 0, 0.25]]}}, "values": {"volume_Å3_per_atom": 7.78, "density_g_per_cm3": 1.6, "formation_energy_eV_per_atom": -0.133, "band_gap_eV": 2.33, "least_direct_gap_eV": 2.51, "magnetic_order": "none"}, "notes_on_the_results": {"notes": ["Relaxed AlH₃: space group R-3c, 8 atoms in the primitive cell, 7.78 Å³ per atom, 1.60 g/cm³", "Neighbours: Al has 6 H at 1.71 Å [AlH₆ octahedron]. H has 2 Al at 1.71 Å (134° apart). The shortest Al–Al distance is 3.15 Å.", "Formation energy: −0.133 eV per atom, from fcc Al (space group Fm-3m) and H₂ molecules.", "Magnetism: no moments survive from a start with parallel spins.", "Band gap (LDA): 2.33 eV, indirect, from a point near k = (0.2, 0.13, 0.86) to Γ. The least direct gap is 2.51 eV, at Γ. Here k is in the reciprocal axes of the conventional cell."]}, "run_times": {"this_calculation": ["LDA single point, 2 runs (8 atoms): 2 s (5×5×5 k-mesh, spin-polarised) and 3 s (9×9×9 k-mesh) on 4 vCPUs (AMD EPYC).", "LDA relaxation (8 atoms, 5×5×5 k-mesh, 7 steps): 3 s on 4 vCPUs (AMD EPYC).", "LDA single point with band energies, 3 runs (8 atoms, 162 k-points): from 3 s (bands at 112 k-points) to 3 s (bands at 19 k-points) on 4 vCPUs (AMD EPYC), summing to 9 s.", "Together these used 68 vCPU-seconds."]}}